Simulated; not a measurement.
{"formula": "CaSb2O6", "space_group": "P-31m", "property": "point defect", "of": {"defect": "interstitial O"}, "method": {"name": "HSE06 supercell at one k-point, with the atoms held where r²SCAN left them after a search in PBEsol, and corrected for its size", "program": "VASP 6.6.1, with our DFT code for the band gap and the permittivities, and pydefect 0.10.1 for the correction"}, "notes": ["Charges from +2 to −2 were calculated, in a supercell of 72 atoms whose images lie 10.1 Å apart. There, at one mean-value k-point, away from Γ, VASP relaxed 18 defect structures with PBEsol, and then, with r²SCAN, the best at each charge that the defect held. A relaxation stops, often at its first step in the second functional, once it is predicted to gain under 4 meV more in the first or 8 meV in the second, and that gain is counted. One that runs out of steps may have up to 50 meV left. The size correction (after Kumagai and Oba) uses a static permittivity of 7.1 to 9.8 by axis.", "Each charge's spin was chosen at a k-point that splits degenerate levels, and in PBEsol unless another came close there, so a higher one may be the true one. Only its likeliest places were calculated, so a lower one may have been missed. Only the nearest neighbours are listed, so longer bonds may be left out.", "The remaining notes are on the crystal's structure and ground state.", "The gap in r²SCAN is typically 20 to 30% too narrow, by our tests."], "caution": "Some of these results are doubtful; see the notes after them.", "structure": {"cell": {"a": 5.257, "c": 5.032}, "sites": [["Ca", "1a", 0, 0, 0], ["Sb", "2d", "1/3", "2/3", 0.5], ["O", "6k", 0.3682, 0, 0.2832]], "relaxed_in": "r²SCAN", "starting_structure": "a measured one from the Crystallography Open Database"}, "values": {"host_band_gap_eV": 4.78, "stable_charges": [2, 1, 0, -2], "transition_levels": [{"charges": "+2/+1", "above_valence_band_eV": 0.67, "below_conduction_band_eV": 4.11}, {"charges": "+1/0", "above_valence_band_eV": 1.67, "below_conduction_band_eV": 3.11}, {"charges": "0/-2", "above_valence_band_eV": 4.01, "below_conduction_band_eV": 0.77}]}, "ground_state": {"method": "r²SCAN", "program": "our DFT code", "energy_above_hull_meV_per_atom": 0, "magnetic_order": "none"}, "notes_on_the_results": {"notes": ["VASP then ran HSE06 on five of the defect's structures and on the perfect cell, with the atoms held. Those are the states that were stable in r²SCAN or might become so, and the hybrid hasn't tested any other charge. The valence-band top is the perfect cell's highest level, moved by r²SCAN's step from its k-point to the true top, and the gap of 4.8 eV is HSE06's by our DFT code. These values leave out spin–orbit coupling, which hardly changes the ground state's gap.", "As the Fermi level rises through the gap, the defect's charge goes from +2 to +1, then 0, then −2. (+2/+1) lies 0.67 eV above the valence-band top and 4.11 eV below the conduction-band bottom. (+1/0) lies 1.67 eV above the valence-band top and 3.11 eV below the conduction-band bottom. (0/−2) lies 4.01 eV above the valence-band top and 0.77 eV below the conduction-band bottom. It takes more than one electron at once (negative U), and there the charge −1 lies 0.43 eV higher.", "Counting from the valence-band top, the study from r²SCAN's energies, in the same gap, has (+2/+1) at 0.57 eV; (+1/0) at 1.65 eV; (0/−2) at 3.84 eV.", "At a charge of −2, it has 2 Sb at 2.10 Å, 3 O at 2.31 to 2.43 Å and 2 Ca at 2.41 Å, and one O atom has moved 0.9 Å away from it. At a charge of 0, it has 1 O at 1.47 Å, and one O atom has moved 0.9 Å away from it. At a charge of +1, with one unpaired electron and 93% of the atoms' spin on two O, it has 1 O at 1.34 Å, and one O atom has moved 0.8 Å away from it. At a charge of +2, it has 2 O at 1.40 to 1.48 Å.", "At a charge of +1, HSE06 leaves a force of 1.7 eV/Å, net of any in the perfect cell, on an atom, so that state might gain up to some tenths of an eV by relaxing.", "In the study in r²SCAN, the last hole at a charge of +2 is bound hardly more deeply, if at all, than one that traps itself in the perfect crystal, which gains 0.76 eV with its self-interaction avoided. So it may belong or pass to the host, and that charge may not be stable. HSE06 often makes so wide a gap too narrow, by a few tenths of an eV or, in the widest, by over 2 eV, so levels may lie further from one edge or both than is given, and one just inside the true gap may be missed."], "on_the_method": {"known_error": "This sort of defect wasn't checked systematically, but donors' levels deeper than 0.1 eV were 0.3 eV from measured ones on average, and anion vacancies' 0.5 eV."}}, "run_times": {"this_property": ["Our DFT code, r²SCAN single point (9 atoms, 96 k-points): 4 s on 4 vCPUs (AMD EPYC).", "Our DFT code, HSE06 single point with band energies (9 atoms, 4×4×4 k-mesh, bands at 2 k-points): 21 s on 16 vCPUs (AMD EPYC).", "Our DFT code, r²SCAN single point with band energies (9 atoms, 150 k-points, bands at 4 k-points): 7 s on 4 vCPUs (AMD EPYC).", "Our DFT code, r²SCAN DFPT Γ-point phonons, permittivity and Born charges with their ground state (9 atoms, 96 k-points, further k-points of its own for the field's response): 13 s on 16 vCPUs (AMD EPYC).", "pydefect, finite-size charge corrections, 19 runs: 2 to 3 s each on 4 vCPUs, summing to 41 s.", "Its runs, timed or not, include those on the perfect crystal, and the semilocal search for the defect's structures."]}}